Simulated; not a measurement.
{"formula": "Hf2AsPS2", "space_group": "Imm2", "property": "electric field gradients and quadrupole couplings", "method": {"name": "r²SCAN", "program": "dft", "known_error": "In our tests on 74 crystals, 83 quadrupole couplings of various elements lay typically 10% from the measured ones, and within 25% four times in five, though small ones can be far off."}, "notes": ["The gradients are for atoms at rest. Vzz is the tensor's principal value of largest size. A coupling is the size of eQVzz/h, for the isotope's tabulated quadrupole moment Q (Stone, IAEA, INDC(NDS)-0833, 2021).", "Spin–orbit coupling is left out, which can move the gradients at and beside Hf. In our tests it moved some heavy elements' by next to nothing, and Bi's in Bi₂Se₃ by over half."], "caution": "Some of these results are doubtful; see the notes after them.", "structure": {"cell": {"a": 3.576, "b": 12.307, "c": 4.982}, "sites": [["Hf", "4d", 0, 0.3643, 0], ["As", "2a", 0, 0, 0.2187], ["P", "2a", 0, 0, 0.7529], ["S", "4d", 0, 0.2867, 0.5005]], "relaxed_in": "r²SCAN", "starting_structure": "a calculated one from the Open Quantum Materials Database"}, "values": {"sites": {"Hf": {"Vzz_1e21_V_per_m2": -6.46, "asymmetry": 0.76, "isotope": "177Hf", "quadrupole_coupling_size_MHz": 526, "highest_NQR_line_MHz": 106}, "As": {"Vzz_1e21_V_per_m2": 19.0, "asymmetry": 0.6, "Vzz_axis": "along c (towards a neighbouring P)", "isotope": "75As", "quadrupole_coupling_size_MHz": 143, "highest_NQR_line_MHz": 75.6}, "P": {"Vzz_1e21_V_per_m2": 8.72, "asymmetry": 0.34}, "S": {"Vzz_1e21_V_per_m2": -1.84, "asymmetry": 0.52, "isotope": "33S", "quadrupole_coupling_size_MHz": 3.09, "highest_NQR_line_MHz": 1.61}}}, "ground_state": {"method": "r²SCAN", "program": "dft", "energy_above_hull_meV_per_atom": 1, "magnetic_order": "none"}, "notes_on_the_results": {"notes": ["By Löwdin's projections, As's p orbital along the axis of Vzz holds 0.97 electrons, and the two across it 1.30 each on average. These counts move charge from anions to cations, so they compare only between sites with like neighbours, and to about 0.03 electron. In our tests such counts followed large changes of a gradient, but not always those of about 10%.", "At Hf, P and S, a coarser mesh of k-points may change the gradient by up to a quarter, or by 0.04 × 10²¹ V/m² where it is small."]}, "run_times": {"this_property": ["r²SCAN single point with electric field gradients, 2 runs (6 atoms): 20 s (1,920 k-points) and 29 s (3,840 k-points) on 16 vCPUs (AMD EPYC).", "r²SCAN single point (6 atoms, 800 k-points): 32 s on 4 vCPUs (AMD EPYC).", "Together these used 15 vCPU-minutes."]}}